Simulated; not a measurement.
{"formula": "Sr2FeTaO6", "space_group": "P2_1/c", "property": "magnetic ordering temperature, exchange couplings and magnons", "method": {"name": "r²SCAN+U (U = 2.5 eV on Fe) fit to collinear orders' energies, with a classical Monte Carlo", "program": "The DFT code and UppASD 6.0.2", "known_error": "On oxides and fluorides with a U it was mostly too low, and came within a quarter of the measured ordering temperature for 7 of 9 in our first test but only 1 of 11 in a second, where it gave 0.1 to 2 times the measured one, and it was far too high for a ferromagnetic iodide."}, "notes": ["These values belong to the calculated collinear order, which may well not be the real one, and another order would have others.", "The couplings are from the energies of collinear orders, with the relaxed crystal held. 17 runs were made, in cells of up to 40 atoms. The k-meshes have 16 to 36 points.", "The model leaves out anisotropy, which can hold a collinear order against a small gain.", "The Curie–Weiss temperature is much rougher than an ordering temperature, and can have the wrong sign where couplings compete.", "A coupling's neighbours are the number of such pairs that an atom of its first site has, on average.", "With the same couplings, quantum spins S would have mean-field and Curie–Weiss temperatures (S + 1)/S times as large as these classical ones.", "With a U the couplings and magnons may still be too strong. Classical spins order too low, which can hide that in the temperature.", "The values leave out spin–orbit coupling.", "The remaining notes are on the crystal's structure and ground state.", "In our tests on oxides, the gap in r²SCAN with a U missed measured ones by 0.5 eV on average, and was about as often too wide as too narrow.", "r²SCAN+U can choose the wrong magnetic order, or give one to a crystal that really has none."], "structure": {"cell": {"a": 5.634, "b": 5.613, "c": 9.724, "beta": 125.41}, "sites": [["Sr", "4e", 0.2472, 0.009, 0.7497], ["Fe", "2a", 0, 0, 0], ["Ta", "2d", 0.5, 0, 0.5], ["O", "4e", 0.2137, 0.234, 0.4746], ["O", "4e", 0.241, 0.7383, 0.4745], ["O", "4e", 0.3015, 0.0035, 0.2525]], "relaxed_in": "r²SCAN+U (U = 2.5 eV on Fe)", "starting_structure": "a calculated one from the Materials Project"}, "values": {"neel_temperature_K": null, "mean_field_temperature_K": null, "curie_weiss_temperature_K": -106, "model_keeps_the_order": false, "magnon_bandwidth_meV": null, "mean_spins_with_what_they_induce_μB": {"Fe": 5.0}, "chief_couplings": [{"pair": "Fe–Fe", "distance_Å": 5.61, "neighbours": 10, "spins": "40% opposed", "J_meV": -0.76}, {"pair": "Fe–Fe", "distance_Å": 5.63, "neighbours": 2, "spins": "opposed", "J_meV": -0.65}, {"pair": "Fe–Fe", "distance_Å": 7.93, "neighbours": 2, "spins": "opposed", "J_meV": -3.01}, {"pair": "Fe–Fe", "distance_Å": 7.95, "neighbours": 2, "spins": "opposed", "J_meV": -6.26}]}, "ground_state": {"method": "r²SCAN+U", "program": "dft", "energy_above_hull_meV_per_atom": 0, "magnetic_order": "antiferromagnetic"}, "notes_on_the_results": {"notes": ["They are fitted to E = −Σ J e·e over pairs of unit vectors, so a positive J favours parallel spins. There are 6 couplings, out to 8.0 Å, which take in those of longer bonds. The fit misses the energies by 0.14 meV per spin, where those energies span 23 meV per spin.", "All of one atom's couplings add up to: Fe +18.5 meV. In such a sum each counts as positive where it favours this order. In the model, parallel spins lie 23 meV per spin above this order, with the structure held.", "Cooled in UppASD, the model ends in another collinear order, 0.10 meV per spin below this order. That gain is 1.1% of the cooled state's energy. In that state the Fe–Fe pairs at 5.61 Å that are parallel in this order have a mean cosine of −0.33, and the Fe–Fe pairs at 5.61 Å that are opposed in this order have a mean cosine of 0.00. The gain is under twice what the fit misses its own energies by, so it doesn't show which state is really lower.", "In a classical Monte Carlo (UppASD) the cooled state orders at 38 K, against 72 K in mean field. Since that state isn't the collinear order that was calculated, neither of its temperatures is given as a value."]}, "run_times": {"this_property": ["r²SCAN+U single point, 16 runs (spin-polarised): from 10 s (20 atoms, 36 k-points) to 44 s (40 atoms, 18 k-points) on 16 vCPUs, summing to 7.1 min.", "r²SCAN+U single point (20 atoms, 36 k-points, spin-polarised): 26 s on 4 vCPUs (AMD EPYC).", "UppASD, classical Heisenberg Monte Carlo temperature scan with the model's ground state (4 spins and 32 couplings per cell, supercells of some thousands of spins): 19 s on 16 vCPUs (AMD EPYC).", "Together these used 2.0 vCPU-hours."]}}